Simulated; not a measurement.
{"formula": "BaSrCeCrO6", "space_group": "P1", "property": "band gap", "method": {"name": "HSE06, without phonons or spin–orbit coupling", "program": "dft", "known_error": "In our tests on 44 magnetic insulators of 3d metals, HSE06 missed the measured gap, mostly an edge of absorption, by 0.7 eV on average, and was usually too wide."}, "notes": ["Whether the gap is direct is judged in the zone of the magnetic cell, which is twice as large as the crystal's primitive cell and folds its bands.", "The remaining notes are on the crystal's structure and ground state.", "r²SCAN+U can choose the wrong magnetic order, or give one to a crystal that really has none.", "With a U, an order of the d orbitals can distort a crystal far more than it really does."], "structure": {"cell": {"a": 5.789, "b": 5.822, "c": 5.837, "alpha": 119.88, "beta": 119.32, "gamma": 90.37}, "sites": [["Ba", "1a", 0, 0, 0], ["Sr", "1a", 0.4966, 0.5003, 0.9899], ["Ce", "1a", 0.2509, 0.7484, 0.4996], ["Cr", "1a", 0.7536, 0.2499, 0.5005], ["O", "1a", 0.0118, 0.0571, 0.5102], ["O", "1a", 0.0169, 0.5103, 0.9758], ["O", "1a", 0.4946, 0.4608, 0.5118], ["O", "1a", 0.4957, 0.9803, 0.0249], ["O", "1a", 0.5582, 0.0257, 0.5407], ["O", "1a", 0.914, 0.4876, 0.4436]], "relaxed_in": "r²SCAN+U (U = 1 eV on Ce and 1 eV on Cr)", "starting_structure": "a calculated one from the Alexandria database"}, "values": {"band_gap_eV": 2.37, "gap_type": "direct", "least_direct_gap_eV": 2.37, "sizes_of_the_largest_moments_within_atomic_spheres_μB": {"Cr": 1.68}}, "ground_state": {"method": "r²SCAN+U", "program": "dft", "energy_above_hull_meV_per_atom": 77, "band_gap_eV": 0.8, "magnetic_order": "antiferromagnetic"}, "notes_on_the_results": {"notes": ["The remaining notes are on the crystal's structure and ground state.", "The crystal's structure is within 0.1 Å of space group Cm.", "The crystal's relaxation began in space group F-43m with 10 atoms in the primitive cell, and didn't keep that symmetry."]}, "run_times": {"this_property": ["HSE06 single point with band energies (20 atoms, 24 k-points, bands at 5 k-points, spin-polarised): 10 min on 16 vCPUs (Intel Xeon)."]}}